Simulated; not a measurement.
{"formula": "Sr2FeCrAsO3", "space_group": "P4/nmm", "property": "band gap and magnetic moments under pressure", "method": {"name": "r²SCAN, from cells of slightly less and more volume with the shape and atoms relaxed, at 0 K", "program": "dft", "known_error": "In our tests of r²SCAN on nine mostly stiff crystals without moments, the gap's dE/d ln V was on average 1.0 eV from the measured one and its dE/dP 7 meV per GPa, though a soft crystal's error per GPa can be many times that, and those tests say nothing of a magnet's slopes."}, "notes": ["The remaining notes are on the crystal's structure and ground state.", "In square sheets of Fe in tetrahedra, r²SCAN gives moments that are too large, and often a gap. Real crystals with such sheets are mostly metals, with smaller moments or, as in FeSe and LiFeAs, no magnetic order.", "r²SCAN can choose the wrong magnetic order, or give one to a crystal that really has none."], "caution": "Some of these results are doubtful; see the notes after them.", "values": {"gap_slope_with_pressure_meV_per_GPa": -7.7, "gap_slope_with_log_volume_eV": 0.73, "least_direct_gap_slope_with_log_volume_eV": 2.07, "log_moment_slope_with_log_volume": 0.38, "hydrostatic_bulk_modulus_GPa": 93.7}, "structure": {"origin_choice": 2, "cell": {"a": 3.931, "c": 15.805}, "sites": [["Sr", "2c", 0.25, 0.25, 0.1967], ["Sr", "2c", 0.25, 0.25, 0.415], ["Fe", "2a", 0.75, 0.25, 0], ["Cr", "2c", 0.25, 0.25, 0.6885], ["As", "2c", 0.25, 0.25, 0.9088], ["O", "2c", 0.25, 0.25, 0.5695], ["O", "4f", 0.75, 0.25, 0.2967]], "relaxed_in": "r²SCAN", "starting_structure": "a calculated one from the Materials Project"}, "ground_state": {"method": "r²SCAN", "program": "dft", "energy_above_hull_meV_per_atom": 0, "band_gap_eV": 0.33, "magnetic_order": "antiferromagnetic"}, "notes_on_the_results": {"notes": ["With 1% less and more volume (steps of 0.01 in ln V), and the shape and atoms relaxed, in the same magnetic order, the pressure changes by +0.96 and −0.91 GPa, which is a bulk modulus of 93.7 GPa. Each 1% of volume changes a by 0.24% and c by 0.53%.", "The r²SCAN gap changes by −7 meV when squeezed and by +7 meV when stretched, so dE/d ln V is 0.73 eV and dE/dP is −7.7 meV per GPa.", "The least direct gap changes by −21 meV when squeezed and by +20 meV when stretched, so its dE/d ln V is 2.07 eV and its dE/dP is −22.1 meV per GPa.", "The integral of the spin density's size, which is 0.77 μB per atom, changes by −0.39% when squeezed and by +0.37% when stretched, so d ln m/d ln V is 0.38.", "A slope of under 1 eV in the volume is within the method's error, so even its sign is unsure.", "The remaining notes are on the crystal's structure and ground state.", "In its magnetic order, a distortion strains the crystal by up to 0.5%, which is averaged out in the structure that is given."]}, "run_times": {"this_property": ["r²SCAN relaxation in a fixed cell, 7 runs (32 atoms, 100 k-points, spin-polarised): from 45 s (1 step) to 97 s (4 steps) on 16 vCPUs, summing to 8.6 min.", "r²SCAN single point with band energies, 3 runs (32 atoms, 100 k-points, bands at 33 k-points, spin-polarised): 47 to 60 s each on 16 vCPUs (AMD EPYC), summing to 2.8 min.", "Together these used 3.0 vCPU-hours."]}}